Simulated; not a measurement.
{"formula": "Cs3MgH5", "space_group": "I4/mcm", "property": "surface energy and band edges", "of": {"face": "(1 1 0)", "terminations": ["Cs2H2, with Cs at 0.83 Å beneath it as cut", "Cs, with 2 H at 0.63 Å beneath it as cut"]}, "method": {"name": "r²SCAN on a slab, with HSE06 for the band edges that are marked so", "program": "dft", "known_error": "In our tests on ten faces, ionisation energies were on average 0.4 eV off in HSE06 and 0.8 in r²SCAN, and up to 1.1 and 1.7 too low (MgO), and seven faces' affinities 0.3 and 0.4 eV off on average, and up to 0.9 and 1.2; the surface energy is untested."}, "notes": ["The cut breaks 21.3 Cs–H (3.06 to 3.47 Å) bonds per nm², for the two new faces together.", "The slab's two sides differ, so its energy and stress are their means, and any pair of numbers is in the order of the terminations.", "The slab is bare and stoichiometric. A learned potential (PET-OMat) chose its cut and starting positions, from which r²SCAN relaxed it, with its middle held. A reconstruction may have been missed.", "The remaining notes are on the crystal's structure and ground state.", "The gap in r²SCAN is typically 20 to 30% too narrow, by our tests."], "caution": "Some of these results are doubtful; see the notes after them.", "structure": {"cell": {"a": 8.327, "c": 12.77}, "sites": [["Cs", "4a", 0, 0, 0.25], ["Cs", "8h", 0.1792, 0.6792, 0], ["Mg", "4b", 0, 0.5, 0.25], ["H", "4c", 0, 0, 0], ["H", "16l", 0.1256, 0.6256, 0.3373]], "relaxed_in": "r²SCAN", "starting_structure": "a measured one, of the deuterated compound, from the Crystallography Open Database", "slab": {"atoms": 54, "thickness_A": 17.7, "surface_cell": {"a": 8.69, "b": 8.69, "gamma": 94.6}}}, "values": {"mean_surface_energy_J_per_m2": 0.24, "ionisation_energy_eV": [3.6, 3.15], "electron_affinity_eV": [0.63, 0.18], "ionisation_energy_hse06_eV": [4.05, 3.61], "electron_affinity_hse06_eV": [0.51, 0.07], "mean_tensile_surface_stress_averaged_over_directions_N_per_m": 0.1, "outer_atoms_move_out_from_slab_middle_A": [{"H": -0.02, "Cs": -0.19}, {"Cs": -0.19}]}, "ground_state": {"method": "r²SCAN", "program": "dft", "energy_above_hull_meV_per_atom": 0, "magnetic_order": "none"}, "notes_on_the_results": {"notes": ["Another cut of this face gives 0.28 J/m².", "Another cut of this face, which the learned potential puts about as low or lower, wasn't calculated to the end or failed a check."]}, "run_times": {"this_property": ["The learned potential PET-OMat, first guess at the structure, which DFT may not use (18 atoms): 10 s on 4 vCPUs (AMD EPYC).", "The learned potential PET-OMat, screening and relaxations of candidate slabs, 3 runs (at most 128 atoms): from 2.2 min (1 face) to 8.6 min (12 faces) on 16 vCPUs (AMD EPYC), summing to 14 min.", "r²SCAN relaxation in a fixed cell, 8 runs (4 k-points, cell with vacuum): from 19 s (54 atoms, 4 steps) to 45 s (108 atoms, 4 steps) on 16 vCPUs (AMD EPYC), summing to 3.5 min.", "r²SCAN single point, 15 runs: from 7 s (36 atoms, 30 k-points) to 5.7 min (108 atoms, 28 k-points, cell with vacuum) on 16 vCPUs (AMD EPYC), summing to 13 min.", "r²SCAN single point, 5 runs: from 9 s (18 atoms, 36 k-points) to 31 s (36 atoms, 4 k-points, cell with vacuum) on 4 vCPUs (AMD EPYC), summing to 91 s.", "r²SCAN single point with band energies, 4 runs (cell with vacuum): from 38 s (54 atoms, 9 k-points, bands at 13 k-points) to 1.9 min (108 atoms, 6 k-points, bands at 17 k-points) on 16 vCPUs (AMD EPYC), summing to 4.5 min.", "r²SCAN single point with band energies, 2 runs (18 atoms, bands at 1 k-point): 8 s (16 k-points) and 9 s (3×3×3 k-mesh) on 4 vCPUs (AMD EPYC).", "HSE06 single point, 5 runs: from 7 s (18 atoms, 3×3×3 k-mesh) to 54 s (72 atoms, 2 k-points, cell with vacuum) on 16 vCPUs (AMD EPYC), summing to 2.8 min.", "Together these used 10 vCPU-hours.", "These runs were for 5 cuts of its faces together."]}}